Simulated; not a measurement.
{"formula": "RbSm2Ag3Se5", "space_group": "Cmcm", "property": "Bader charges", "method": {"name": "r²SCAN+rVV10, with Bader's analysis of the density", "program": "our DFT code", "known_error": "In our tests on ten compounds of lanthanides with 4f in the core, our DFT code's charge on the lanthanide was 0.03 to 0.08 e higher than VASP's, and no other element's differed by more."}, "notes": ["Sites are numbered by element in the order of the structure's list, and are given only where an element's atoms differ by 0.05 e or more.", "A Bader charge is not an oxidation state: in a salt it's usually smaller, and in an alloy it also counts how the atoms share the space.", "Our own script averages the atoms' charges, and gives any maximum of the density on a bond between two like atoms of a non-metal or metalloid to those atoms.", "The remaining notes are on the crystal's structure and ground state.", "Sm is calculated as trivalent, with its 4f electrons held in the core, so their moment and levels are left out. Its PAW file is pslibrary's, regenerated with an added f projector that was set by agreement with VASP.", "Sm's empty 4f level may really lie below the conduction band, and narrow the gap.", "r²SCAN+rVV10 puts Cu's and Ag's filled d levels too high, so such a compound's gap is typically 0.6 to 1.1 eV too narrow, and can close."], "structure": {"cell": {"a": 4.321, "b": 15.173, "c": 17.437}, "sites": [["Rb", "4c", 0, 0.0619, 0.25], ["Ag", "4c", 0, 0.3377, 0.25], ["Ag", "8f", 0, 0.4149, 0.5351], ["Sm", "8f", 0, 0.1911, 0.5957], ["Se", "4c", 0, 0.7395, 0.25], ["Se", "8f", 0, 0.1774, 0.0715], ["Se", "8f", 0, 0.4369, 0.1214]], "relaxed_in": "r²SCAN+rVV10", "starting_structure": "a measured one from the Crystallography Open Database"}, "values": {"mean_charges_e": {"Rb": 0.82, "Ag": 0.23, "Sm": 1.85, "Se": -1.05}, "charges_of_unlike_sites_e": {"Ag1": 0.18, "Ag2": 0.26, "Se1": -1.01, "Se2": -1.09, "Se3": -1.02}, "mean_basin_volumes_Å3": {"Rb": 27.8, "Ag": 21.5, "Sm": 18.2, "Se": 31.4}}, "ground_state": {"method": "r²SCAN+rVV10", "program": "our DFT code", "energy_above_hull_meV_per_atom": 0, "magnetic_order_without_4f_moments": "none"}, "run_times": {"this_property": ["Our DFT code, r²SCAN+rVV10 single point with Bader charges (22 atoms, 80 k-points): 30 s on 16 vCPUs (AMD EPYC)."]}}